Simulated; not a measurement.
{"material": "amorphous SiO₂/largely crystalline HfO₂ with an oxide layer of 75% Ba and 25% Sr", "family": "dipole layers between amorphous silica and largely crystalline hafnia", "design": {"dopant": "Sr", "codopant": "Ba", "share": 75}, "added_cations_1e14_per_cm2": {"Ba": 5.44, "Sr": 1.81}, "method": "Learned potentials made this structure. NEP89 quenched the two films, and PET-MAD relaxed them, and then, with every mass set to 25 u, melted the middle of the stack at 5000 K, held it at 3200 K for 4.5 ps, cooled it to 1400 K in 9 ps and then to 100 K, and relaxed it. r²SCAN at 500 eV (PAW, Γ point, dipole correction) then relaxed it for up to 12 steps, towards 0.12 eV/Å. Atoms tagged 0 stayed where the potentials put them, and those tagged 2 moved as one body. The undoped stacks' and crystalline oxides' values were calculated beforehand in the DFT code, with the same PAW files. A threshold shift is the vacuum step of a blank, which is the same stack with a layer of HfO₂, less this stack's.", "check_against_measurements": "This method missed its check: for six elements, differences between mean shifts were 0.32 V off, where 0.25 was allowed and predicting no change gives 0.44. That supports a large change's direction, and not its size. The other quantities are unchecked. No measured shift was compared for Ba. Measured with Sr alone, in other stacks: the most negative of five caps of unknown dose (Kirsch et al., Applied Physics Letters, 2008), whose shifts were 0.25 to 0.6 V in size (Sivasubramani et al., VLSI Symposium 2007).", "limits": "There is no silicon channel, gate metal or fixed charge, and the layer was put at the interface by hand. The potentials have no explicit long-range electrostatics. PET-MAD's energies favour large dipoles more than r²SCAN's do, so it probably exaggerates differences between layers. The slab's free faces can set its gap. The melt's height is fixed by an assumed volume for each oxide, which the added thickness mostly repeats.", "note": "This is one small glass. Its step scatters from glass to glass by 0.6 to 1.2 V, depending on the layer, so only the mean of many is a prediction. A state's shares are as the DFT code divides it among the atoms, and another division would give other shares.", "zero_of_the_shifts": "The blank only adds HfO₂ to HfO₂, which should shift nothing, yet its vacuum step lies 0.26 ± 0.05 V from that of the stack with no layer, for an unknown cause. So the zero of these shifts is unsure by about that much, and those from the blank were mostly more negative than the measured ones.", "threshold_shift_of_all_cells_V": {"mean": -1.369, "standard_error": 0.078, "cells": 128, "mean_from_the_stack_with_no_layer": -1.104}, "r2SCAN": {"vacuum_step_hafnia_less_silica_eV": -0.779, "slab_gap_eV": 3.906, "highest_filled_state_shares": {"Si": 0.01, "O": 0.93, "Hf": 0.03, "Sr": 0.01, "Ba": 0.03}, "lowest_empty_state_shares": {"Si": 0.25, "O": 0.61, "Hf": 0.0, "Sr": 0.05, "Ba": 0.1}, "threshold_shift_V": -1.153, "largest_force_left_eV_per_angstrom": 0.045, "dopants": {"Ba": {"effective_coordination_number": 5.42, "oxygen_bond_angstrom": 2.672, "share_of_its_oxygens_on_Si": 0.57, "share_of_its_oxygens_on_Hf": 0.48}, "Sr": {"effective_coordination_number": 4.79, "oxygen_bond_angstrom": 2.452, "share_of_its_oxygens_on_Si": 0.5, "share_of_its_oxygens_on_Hf": 0.5}}, "Si_O_Si_bridges": 42, "oxygens_on_one_Si": 11, "O_O_bonds": 0}, "structure_from_the_learned_potentials": {"cell_angstrom": [10.5, 10.5, 30.0], "elements": "Si O O O O Si Si O O O Si O Si O O Si Si O Si Si O O O O O O O Si O O Si O O O O O O O Si O Si Si O O Si O Si O O O O Si O O O O Si O O O Si O O Si O O Si O O Si Si Si O Hf Hf O O O O O O O O Hf O Hf O O O O O Hf O Hf O Hf O O O O O Hf Hf O O Hf Hf O O O O O Hf Hf O O O O Hf Hf O O O O Hf Hf O O O O Hf Hf O O Hf Hf O Hf Hf O O O Hf O O O Sr Ba Ba Ba Sr O O O Ba Ba O O O Ba", "tags": "0000010110110111001010101011001011000011011001010110110111100001101001002212221211111122212121211221211122121112221111221221121112222221122122111111111111111111", "positions_angstrom": [[2.89, 8.423, 6.044], [7.888, 6.806, 6.393], [8.286, 2.009, 7.371], [9.665, 8.575, 5.896], [4.387, 8.602, 5.469], [9.968, 2.356, 13.077], [6.776, 9.222, 8.926], [5.934, 2.388, 10.916], [0.712, 5.183, 12.952], [8.072, 8.752, 8.062], [9.535, 8.611, 11.268], [0.684, 5.198, 10.114], [1.938, 3.24, 7.112], [6.508, 8.116, 10.054], [9.083, 6.228, 13.999], [9.76, 5.885, 9.987], [1.843, 8.073, 8.586], [3.144, 2.26, 6.632], [9.425, 0.742, 15.733], [1.388, 6.0, 6.586], [6.882, 0.32, 9.567], [4.971, 0.527, 5.879], [2.966, 9.296, 12.542], [1.742, 9.541, 5.687], [8.962, 5.424, 11.339], [8.966, 5.626, 8.581], [9.798, 7.503, 10.142], [9.568, 5.235, 12.872], [0.643, 9.047, 8.044], [0.4, 2.81, 6.807], [10.399, 0.783, 10.401], [2.182, 4.626, 6.349], [4.588, 8.234, 14.534], [9.069, 3.701, 13.228], [7.006, 9.18, 5.634], [5.868, 2.868, 6.324], [1.496, 6.551, 8.118], [10.315, 5.756, 6.289], [1.793, 9.268, 11.451], [6.26, 6.527, 12.217], [8.16, 8.385, 6.468], [6.601, 7.957, 11.688], [9.236, 1.375, 14.118], [10.125, 0.452, 6.417], [8.85, 5.644, 6.957], [1.37, 0.249, 10.874], [0.329, 9.528, 6.507], [2.12, 8.33, 10.159], [4.987, 1.571, 8.383], [9.828, 1.837, 11.524], [4.717, 0.312, 13.956], [9.874, 1.693, 7.388], [9.369, 10.036, 10.529], [5.624, 9.138, 12.245], [2.157, 7.042, 5.609], [8.146, 8.456, 12.109], [4.41, 9.325, 13.408], [3.459, 5.419, 9.845], [0.458, 0.257, 15.742], [5.635, 9.435, 7.799], [4.702, 1.822, 6.79], [6.578, 3.609, 8.685], [3.113, 8.473, 7.662], [1.883, 4.017, 12.986], [1.012, 2.635, 13.439], [1.97, 3.516, 8.696], [2.177, 4.521, 9.986], [10.328, 1.296, 8.873], [8.047, 4.34, 6.493], [6.149, 1.86, 9.448], [7.188, 3.207, 7.215], [5.518, 9.542, 6.186], [3.463, 2.069, 22.703], [10.463, 0.599, 24.096], [1.661, 7.327, 18.854], [6.959, 2.068, 22.708], [5.208, 4.556, 24.473], [5.214, 6.997, 24.524], [5.209, 8.624, 20.848], [5.215, 9.806, 24.469], [10.235, 3.528, 18.87], [6.949, 3.281, 18.851], [8.736, 8.633, 20.802], [3.566, 9.92, 20.377], [4.754, 1.536, 17.163], [10.382, 4.858, 20.378], [10.46, 4.597, 22.516], [10.457, 7.32, 22.711], [10.468, 9.848, 22.512], [8.649, 0.648, 20.567], [1.716, 9.803, 24.467], [5.083, 7.339, 18.924], [3.46, 4.597, 22.518], [3.463, 4.83, 20.389], [10.461, 2.071, 22.71], [6.935, 4.515, 20.439], [10.413, 8.708, 18.733], [3.461, 7.318, 22.713], [8.709, 4.556, 24.472], [3.357, 6.161, 18.836], [6.965, 7.316, 22.705], [1.663, 2.489, 18.87], [8.788, 7.422, 18.784], [5.394, 5.856, 20.264], [1.715, 1.744, 24.52], [3.464, 0.598, 24.094], [5.146, 2.067, 18.976], [8.707, 7.001, 24.531], [8.615, 6.953, 16.914], [6.915, 8.451, 18.841], [8.705, 3.389, 20.884], [3.467, 9.843, 22.513], [6.961, 5.85, 24.1], [8.709, 3.186, 22.998], [5.178, 3.395, 20.912], [1.695, 8.972, 20.772], [10.46, 6.148, 18.804], [1.656, 6.001, 20.585], [6.96, 0.601, 24.099], [8.711, 8.436, 22.996], [5.262, 0.617, 20.442], [1.709, 4.553, 24.472], [8.715, 9.809, 24.464], [3.622, 3.544, 18.864], [8.702, 1.99, 19.001], [1.71, 8.434, 22.996], [9.044, 1.866, 16.874], [0.2, 1.03, 19.182], [2.99, 1.031, 19.362], [5.209, 1.749, 24.526], [5.21, 3.188, 22.998], [5.214, 8.434, 22.997], [1.705, 6.995, 24.526], [6.962, 9.846, 22.515], [10.456, 5.849, 24.101], [6.964, 9.946, 20.319], [1.675, 3.464, 20.744], [1.712, 3.186, 22.996], [3.458, 5.848, 24.103], [8.397, 5.878, 20.098], [8.709, 1.749, 24.525], [6.962, 4.594, 22.517], [10.34, 9.933, 20.365], [7.04, 0.72, 18.67], [1.607, 6.887, 16.922], [5.389, 6.677, 17.131], [5.54, 4.874, 10.626], [10.098, 4.646, 16.558], [5.986, 9.955, 16.572], [6.945, 0.865, 12.695], [3.347, 5.219, 16.562], [2.963, 4.201, 14.128], [8.358, 10.026, 15.619], [2.326, 3.714, 11.44], [2.737, 1.555, 15.359], [6.708, 6.729, 14.991], [0.401, 8.701, 12.19], [3.531, 8.707, 18.756], [1.732, 3.225, 17.037], [0.022, 8.219, 15.361]]}, "structure_after_r2SCAN": {"cell_angstrom": [10.5, 10.5, 30.0], "elements": "Si O O O O Si Si O O O Si O Si O O Si Si O Si Si O O O O O O O Si O O Si O O O O O O O Si O Si Si O O Si O Si O O O O Si O O O O Si O O O Si O O Si O O Si O O Si Si Si O Hf Hf O O O O O O O O Hf O Hf O O O O O Hf O Hf O Hf O O O O O Hf Hf O O Hf Hf O O O O O Hf Hf O O O O Hf Hf O O O O Hf Hf O O O O Hf Hf O O Hf Hf O Hf Hf O O O Hf O O O Sr Ba Ba Ba Sr O O O Ba Ba O O O Ba", "tags": "0000010110110111001010101011001011000011011001010110110111100001101001002212221211111122212121211221211122121112221111221221121112222221122122111111111111111111", "positions_angstrom": [[2.89, 8.423, 6.044], [7.888, 6.806, 6.393], [8.286, 2.009, 7.371], [9.665, 8.575, 5.896], [4.387, 8.602, 5.469], [9.79, 2.193, 12.998], [6.776, 9.222, 8.926], [5.888, 2.39, 10.916], [0.474, 5.006, 12.944], [8.072, 8.752, 8.062], [9.412, 8.577, 11.278], [0.64, 5.19, 10.106], [1.938, 3.24, 7.112], [6.498, 8.083, 10.01], [8.692, 5.995, 13.877], [9.693, 5.81, 10.009], [1.843, 8.073, 8.586], [3.144, 2.26, 6.632], [8.958, 0.438, 15.572], [1.388, 6.0, 6.586], [6.866, 0.313, 9.571], [4.971, 0.527, 5.879], [2.806, 9.228, 12.534], [1.742, 9.541, 5.687], [8.832, 5.196, 11.248], [8.966, 5.626, 8.581], [9.674, 7.405, 10.234], [9.332, 5.036, 12.812], [0.643, 9.047, 8.044], [0.4, 2.81, 6.807], [10.306, 0.713, 10.365], [2.182, 4.626, 6.349], [4.444, 7.995, 14.33], [8.848, 3.501, 13.2], [7.006, 9.18, 5.634], [5.868, 2.868, 6.324], [1.496, 6.551, 8.118], [10.315, 5.756, 6.289], [1.652, 9.214, 11.444], [6.161, 6.483, 12.125], [8.16, 8.385, 6.468], [6.511, 7.929, 11.648], [9.11, 1.158, 14.004], [10.125, 0.452, 6.417], [8.85, 5.644, 6.957], [1.267, 0.206, 10.878], [0.329, 9.528, 6.507], [2.039, 8.288, 10.166], [4.987, 1.571, 8.383], [9.662, 1.762, 11.433], [4.535, 0.123, 13.939], [9.874, 1.693, 7.388], [9.308, 9.942, 10.429], [5.461, 9.081, 12.118], [2.157, 7.042, 5.609], [8.023, 8.463, 12.111], [4.273, 9.174, 13.296], [3.392, 5.405, 9.922], [-0.071, -0.147, 15.817], [5.635, 9.435, 7.799], [4.702, 1.822, 6.79], [6.578, 3.609, 8.685], [3.113, 8.473, 7.662], [1.692, 3.872, 12.931], [0.833, 2.479, 13.344], [1.97, 3.516, 8.696], [2.116, 4.496, 10.002], [10.328, 1.296, 8.873], [8.047, 4.34, 6.493], [6.138, 1.844, 9.465], [7.188, 3.207, 7.215], [5.518, 9.542, 6.186], [2.678, 1.513, 22.4], [9.677, 0.043, 23.793], [0.909, 6.824, 18.632], [6.173, 1.512, 22.404], [4.423, 4.0, 24.17], [4.428, 6.441, 24.221], [4.422, 8.1, 20.554], [4.429, 9.25, 24.166], [9.521, 3.057, 18.588], [6.177, 2.82, 18.546], [7.972, 8.101, 20.501], [2.79, 9.405, 20.069], [4.095, 1.04, 16.897], [9.62, 4.35, 20.102], [9.674, 4.04, 22.213], [9.672, 6.764, 22.408], [9.683, 9.292, 22.209], [7.897, 0.121, 20.33], [0.93, 9.247, 24.164], [4.324, 6.85, 18.658], [2.675, 4.041, 22.214], [2.7, 4.297, 20.116], [9.676, 1.515, 22.407], [6.152, 4.02, 20.146], [9.625, 8.233, 18.415], [2.676, 6.762, 22.41], [7.924, 4.0, 24.168], [2.606, 5.688, 18.635], [6.18, 6.76, 22.402], [0.909, 1.97, 18.557], [8.021, 6.929, 18.55], [4.638, 5.344, 19.988], [0.93, 1.188, 24.216], [2.678, 0.042, 23.791], [4.417, 1.569, 18.712], [7.922, 6.444, 24.228], [7.835, 6.547, 16.66], [6.152, 7.978, 18.574], [7.93, 2.844, 20.57], [2.682, 9.286, 22.209], [6.176, 5.294, 23.797], [7.924, 2.63, 22.695], [4.404, 2.86, 20.609], [0.918, 8.419, 20.451], [9.686, 5.682, 18.562], [0.883, 5.465, 20.324], [6.175, 0.045, 23.796], [7.925, 7.88, 22.692], [4.488, 0.085, 20.142], [0.923, 3.996, 24.169], [7.93, 9.253, 24.161], [2.866, 3.049, 18.56], [7.977, 1.528, 18.802], [0.925, 7.878, 22.692], [8.38, 1.511, 16.658], [-0.57, 0.551, 18.955], [2.225, 0.514, 19.048], [4.424, 1.193, 24.223], [4.425, 2.632, 22.695], [4.429, 7.878, 22.694], [0.92, 6.439, 24.222], [6.176, 9.29, 22.212], [9.671, 5.292, 23.798], [6.2, 9.444, 20.054], [0.927, 2.924, 20.448], [0.926, 2.63, 22.693], [2.673, 5.292, 23.8], [7.629, 5.35, 19.827], [7.924, 1.193, 24.222], [6.177, 4.038, 22.214], [9.57, 9.418, 20.075], [6.326, 0.273, 18.452], [0.888, 6.354, 16.711], [4.688, 6.116, 16.912], [5.527, 4.87, 10.52], [9.437, 4.234, 16.312], [5.568, 9.523, 16.321], [6.713, 0.813, 12.809], [2.691, 4.665, 16.427], [2.809, 4.046, 14.026], [7.843, 9.825, 15.2], [2.164, 3.61, 11.397], [2.227, 0.987, 15.194], [6.059, 6.043, 14.796], [0.268, 8.681, 12.196], [2.772, 8.215, 18.449], [1.005, 2.7, 16.719], [-0.652, 7.874, 15.329]]}, "run_times": ["melt and quench of 2 cells with the learned potential PET-MAD, 64 runs (160 atoms): 3,698 to 8,943 s each on 4 vCPUs (AMD EPYC, Intel Xeon).", "r²SCAN relaxation, 128 runs (160 atoms): 133 to 767 s each on 16 vCPUs (AMD EPYC, Intel Xeon).", "HSE06 single point, 4 runs (160 atoms): 456 to 1,087 s each on 16 vCPUs (AMD EPYC, Intel Xeon)."]}